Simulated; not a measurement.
{"formula": "Rh5Ge3", "space_group": "Pbam", "property": "Bader charges", "method": {"name": "r²SCAN, with Bader's analysis of the density", "program": "our DFT code", "known_error": "In our tests on over 100 crystals, our DFT code's and VASP's mean charges of an element differed by 0.01 e in the median, and by about 0.3 e at most, in perchlorates, where our DFT code's match a calculation with all the electrons."}, "notes": ["Sites are numbered by element in the order of the structure's list, and are given only where an element's atoms differ by 0.05 e or more.", "A Bader charge is not an oxidation state: in a salt it's usually smaller, and in an alloy it also counts how the atoms share the space.", "Our own script averages the atoms' charges, and gives any maximum of the density on a bond between two like atoms of a non-metal or metalloid to those atoms.", "Electrons between the atoms, as in an electride, count as an atom's unless the density has a maximum there."], "values": {"mean_charges_e": {"Rh": -0.32, "Ge": 0.53}, "charges_of_unlike_sites_e": {"Rh1": -0.25, "Rh2": -0.28, "Rh3": -0.38}, "mean_basin_volumes_Å3": {"Rh": 15.4, "Ge": 12.1}}, "structure": {"cell": {"a": 5.482, "b": 10.497, "c": 3.943}, "sites": [["Rh", "2a", 0, 0, 0], ["Rh", "4g", 0.1596, 0.2856, 0], ["Rh", "4h", 0.1637, 0.6085, 0.5], ["Ge", "2c", 0, 0.5, 0], ["Ge", "4h", 0.0917, 0.8444, 0.5]], "relaxed_in": "r²SCAN", "starting_structure": "a calculated one from the Materials Project"}, "ground_state": {"method": "r²SCAN", "program": "our DFT code", "energy_above_hull_meV_per_atom": 25, "magnetic_order": "none"}, "run_times": {"this_property": ["Our DFT code, r²SCAN single point with Bader charges (16 atoms, 400 k-points): 22 s on 16 vCPUs (AMD EPYC)."]}}